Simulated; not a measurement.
{"formula": "MgCdSe2", "space_group": "P-4m2", "property": "band gap under pressure", "method": {"name": "r²SCAN+rVV10, from cells of slightly less and more volume with the shape and atoms relaxed, at 0 K", "program": "dft", "known_error": "In our tests of r²SCAN on nine mostly stiff crystals without moments, the gap's dE/d ln V was on average 1.0 eV from the measured one and its dE/dP 7 meV per GPa, though a soft crystal's error per GPa can be many times that."}, "notes": ["The remaining notes are on the crystal's structure and ground state.", "The gap in r²SCAN+rVV10 is typically 20 to 30% too narrow, by our tests."], "structure": {"cell": {"a": 4.259, "c": 5.991}, "sites": [["Mg", "1a", 0, 0, 0], ["Cd", "1c", 0.5, 0.5, 0.5], ["Se", "2g", 0, 0.5, 0.2388]], "relaxed_in": "r²SCAN+rVV10", "starting_structure": "a calculated one, made by putting other elements into a structure from the Materials Project or the Crystallography Open Database and relaxing it with the learned potential PET-OMat"}, "values": {"gap_slope_with_pressure_meV_per_GPa": 61.7, "gap_slope_with_log_volume_eV": -3.22, "least_direct_gap_slope_with_log_volume_eV": -3.22, "hydrostatic_bulk_modulus_GPa": 52.2}, "ground_state": {"method": "r²SCAN+rVV10", "program": "dft", "energy_above_hull_meV_per_atom": 14, "band_gap_eV": 2.03, "magnetic_order": "none"}, "notes_on_the_results": {"notes": ["With 2% less and more volume (steps of 0.02 in ln V), and the shape and atoms relaxed, the pressure changes by +1.09 and −1.00 GPa, which is a bulk modulus of 52.2 GPa. Each 1% of volume changes a by 0.32% and c by 0.36%.", "The r²SCAN+rVV10 gap changes by +65 meV when squeezed and by −64 meV when stretched, so dE/d ln V is −3.22 eV and dE/dP is 61.7 meV per GPa.", "The gap stays direct, so the least direct gap has nearly the same slope."]}, "run_times": {"this_property": ["r²SCAN+rVV10 relaxation in a fixed cell, 5 runs (4 atoms, 360 k-points): from 8 s (1 step) to 23 s (3 steps) on 4 vCPUs (AMD EPYC), summing to 83 s.", "r²SCAN+rVV10 single point with band energies, 3 runs (4 atoms, 96 k-points): from 6 s (bands at 42 k-points) to 7 s (bands at 64 k-points) on 4 vCPUs (AMD EPYC), summing to 20 s.", "Together these used 6.9 vCPU-minutes."]}}